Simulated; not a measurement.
{"series": "Guests making the same hops into vacancies of amorphous TaN, in which only the guest changes", "guest": "Mo", "host": "amorphous TaN", "what": "One Mo atom on a site of Ta, hopping into a vacancy of that site's element beside it. A real glass needn't diffuse by vacancies, which can close up, above all when it's warm.", "method": "Plane-wave PAW DFT in our DFT code, in neutral cells at the host's own lattice, with a Gaussian smearing of 0.1 eV and no vibrational terms. r²SCAN relaxed the atoms to about 0.025 eV/Å, and ran climbing-image elastic bands to 0.06, at the one k-point (¼, ¼, ¼) and without the program's default test that a top has only one unstable direction. Its energies are single points with a search for lower electronic states, on a shifted 2×2×2 mesh, with a smooth cutoff centred on 510 eV, and are extrapolated to no smearing. PBEsol and RPBE have the same structures, scaled to the host's volume in that functional, with no relaxation or search of their own, so a very low barrier can come out negative. They start from r²SCAN's state, or for a foreign guest from V to Ni afresh, with a moment on it.", "search": "The learned potential PET-MAD-S 1.6 tried 24 random vacancies, each with up to three of its nearest like atoms. 23 stayed open at both ends of a hop with a barrier, and each took its easiest such hop. r²SCAN ran 12 of them for the host's own atom, and these are among those that it confirmed. So they aren't a fair sample of all its sites, and probably favour that atom over a guest. A guest starts from that atom's band. The potential also relaxed three bowed paths for it, and r²SCAN ran the lowest that went another way, if that was about as low. Other neighbours' hops, and the vacancy's way back round the guest, weren't tried.", "definitions": "The substitution energy is that of exchanging a host atom for the guest, with both elements as reservoirs. It and the binding count from any lower state to which the host relaxed once its atom was put back (host_settled_by_eV). A vacancy's formation energy is against its own element too. The binding is positive where the guest makes the vacancy cheaper to form. The barrier is the path's top over its start. The activation over the host's own atom is the guest's barrier, less that atom's on the same hop and less the binding. An element's reference is its crystal, relaxed in each functional: body-centred cubic Mo; body-centred cubic Ta. A rate is (kT/h) exp(−barrier/kT), with that prefactor assumed, for a guest that is already at the start. It ignores the hop back, and so is no rate of diffusion. Neighbours lie within 0.45 Å of the sum of the two covalent radii. Charges and volumes are Bader's, and are null where the program warned of unstable basins at or beside the guest, and for Be, whose charges proved erratic. Moments are Hirshfeld's, and in a host that is otherwise no magnet a small one on the cell alone may be an artefact. atoms_near lists those within 3.6 Å of the guest, by their x, y and z from it in Å. band is at the one k-point, and gives each image's distance of the guest from its start in Å, and its energy in eV. Of the other bands, an unfinished one was usually stopped as too high, so its top is no saddle, and one to no well ends under 0.05 eV below its top. band's_warnings are the program's own codes. estimated_change_at_a_relaxed_volume_eV comes from the pressures and the bulk modulus, and isn't included in any value.", "lab_check": "This sort of host hasn't been checked. In metallic glasses, changes between guests in the main method's mean activation over the host's own atom missed those in measured activation energies of diffusion by 105% of their size.", "known_errors": "Sites differ, and one guest's barriers in one host scatter by a median 60% of their mean. A missed path leaves a barrier too high. Twice as many bowed paths from another seed moved 48 barriers by a mean of 0.000 eV (0.0% of their mean size). Going from the one k-point to the mesh moved 1309 barriers of voids and vacancies by a mean of 0.05 eV (5% of their mean size), and a 3×3×3 mesh then moved 16 voids' barriers by a mean of 0.02 eV (1% of their mean size). VASP's r²SCAN, on the same structures, differed from 23 barriers by a mean of 0.005 eV (0.5% of their mean size). The test of a top's order left 13 voids' barriers unchanged, 12 of them in metallic glasses. Three more, in trial cells of nitrides, gave no comparison, as the repeat found a lower start. No larger cell was tried.", "the_host": {"cells": "3 periodic cells with no surface, chosen from four or five for a low energy and no strong Bragg peak, though so small a cell can be partly ordered or demixed. Learned potentials quenched them from the melt (NEP89, under 1 GPa, at about 600 K/ps; PET-MAD-S 1.6 at about 300 K/ps), with springs to keep hot anions from pairing. The learned PET-MAD-S 1.6 annealed each briefly and kept whichever of 430 or more local disturbances, swaps of unlike atoms among them, lowered it, and r²SCAN relaxed it to about zero stress. Such a glass can still settle further, and a deposited film can be more porous, less pure or crystalline.", "atoms_in_a_cell": {"N": 56, "Ta": 56}, "in_r²SCAN_without_spin": {"density_g_cm3": 13.41, "one_cell's_rough_bulk_modulus_GPa": 250, "states_at_the_Fermi_level_per_eV_and_atom": 0.26, "mean_Bader_charges_e": {"N": -1.7, "Ta": 1.7}}}, "over_the_hops": {"on_Ta_sites": {"substitution_energy_eV": {"count": 4, "mean": {"r²SCAN": 1.23, "PBEsol": 1.15, "RPBE": 1.11}, "r²SCAN's_range": [0.77, 1.57], "r²SCAN's_standard_error": 0.17, "methods'_agreement_beyond_0.05_eV": {"on_each_member's_sign": {"agree": 4, "disagree": 0}, "on_each_pair's_order": {"agree": 5, "disagree": 1}}}, "activation_over_the_host's_own_atom_eV": {"count": 4, "mean": {"r²SCAN": -0.17, "PBEsol": -0.19, "RPBE": -0.2}, "r²SCAN's_range": [0.23], "r²SCAN's_standard_error": 0.19, "methods'_agreement_beyond_0.05_eV": {"on_each_member's_sign": {"agree": 2, "disagree": 0, "too_close_to_tell": 2}, "on_each_pair's_order": {"agree": 5, "disagree": 1}}}}}, "hops": [{"hop": 1, "cell": 1, "between_sites_of": "Ta", "doubts": ["Some of these results are doubtful; see the notes after them."], "substitution_energy_eV": {"r²SCAN": 1.31, "PBEsol": 1.18, "RPBE": 1.14}, "barrier_of_the_host's_own_atom_eV": {"PBEsol": 1.33, "RPBE": 1.25}, "vacancy's_formation_energy_with_no_guest_eV": {"r²SCAN": 1.42, "PBEsol": 1.67, "RPBE": 1.04}, "barrier_in_VASP_on_the_same_structures_eV": {"r²SCAN": 0.83}, "in_r²SCAN": {"with_no_vacancy": {"distance_from_the_site_Å": 0.0, "neighbours": {"N": {"count": 5, "shortest_Å": 2.06, "mean_Å": 2.19}, "Ta": {"count": 10, "shortest_Å": 2.79, "mean_Å": 3.12}}, "charge_e": 1.12, "volume_Å³": 13.4, "moment_μB": 0.0}, "at_the_start": {"neighbours": {"N": {"count": 5, "shortest_Å": 2.05, "mean_Å": 2.16}, "Ta": {"count": 9, "shortest_Å": 2.81, "mean_Å": 3.15}}, "charge_e": 1.36, "volume_Å³": 13.7, "moment_μB": 0.0, "atoms_near": "N -1.31 -0.41 -1.53; N -0.96 1.73 0.72; N 1.80 1.18 0.06; N 1.37 -1.50 -0.91; N -1.34 -1.32 1.28; Ta 0.28 -2.70 0.75; Ta -2.34 0.51 1.67; Ta -0.13 -1.99 -2.25; Ta 0.61 3.02 0.04; Ta 2.94 -0.85 0.38; N 1.76 -1.64 1.95; Ta 0.28 -0.63 3.05; Ta -2.66 -1.79 -0.44; Ta 2.34 -0.38 -2.49"}, "at_the_top": {"neighbours": {"N": {"count": 6, "shortest_Å": 1.99, "mean_Å": 2.24}, "Ta": {"count": 8, "shortest_Å": 2.89, "mean_Å": 3.11}}, "charge_e": 1.5, "volume_Å³": 12.7, "moment_μB": 0.0}, "moving_most_across_the_top": "Ta, 3.3 Å from the guest", "at_the_end": {"neighbours": {"N": {"count": 4, "shortest_Å": 2.1, "mean_Å": 2.29}, "Ta": {"count": 8, "shortest_Å": 2.71, "mean_Å": 3.1}}, "charge_e": 0.65, "volume_Å³": 17.8, "moment_μB": 0.0}, "jump_Å": 3.17, "neighbours_left_behind": 11, "other_atoms_that_moved_over_1_Å": [], "band": [[0.0, 0.0], [0.1, 0.63], [0.2, 0.85], [0.1, 0.38], [0.1, -0.32], [1.0, -0.29], [1.4, -0.67], [1.8, 0.13], [2.0, 0.48], [2.8, -0.2], [3.2, -0.44]], "band's_warnings": ["neb_end_point"], "moved_with_spin": false, "rise_in_the_cell's_pressure_from_start_to_top_GPa": -1.0, "estimated_change_at_a_relaxed_volume_eV": {"barrier": -0.04}}, "notes_on_the_results": {"doubts": ["The motion across the top is chiefly that of other atoms, so the barrier of the hopping atom's own step may differ."]}}, {"hop": 2, "cell": 2, "between_sites_of": "Ta", "doubts": ["Some of these results are doubtful; see the notes after them."], "substitution_energy_eV": {"r²SCAN": 1.57, "PBEsol": 1.43, "RPBE": 1.44}, "activation_over_the_host's_own_atom_eV": {"r²SCAN": -0.19, "PBEsol": -0.06, "RPBE": -0.14}, "barrier_of_the_host's_own_atom_eV": {"r²SCAN": 1.63, "RPBE": 1.68}, "vacancy's_formation_energy_with_no_guest_eV": {"r²SCAN": 2.39, "PBEsol": 2.97, "RPBE": 1.88}, "in_r²SCAN": {"with_no_vacancy": {"distance_from_the_site_Å": 0.1, "neighbours": {"N": {"count": 6, "shortest_Å": 1.97, "mean_Å": 2.21}, "Ta": {"count": 9, "shortest_Å": 2.91, "mean_Å": 3.1}}, "charge_e": 1.43, "volume_Å³": 12.3, "moment_μB": 0.0}, "at_the_start": {"neighbours": {"N": {"count": 5, "shortest_Å": 1.97, "mean_Å": 2.1}, "Ta": {"count": 8, "shortest_Å": 2.85, "mean_Å": 3.09}}, "charge_e": 1.5, "volume_Å³": 12.9, "moment_μB": 0.0, "atoms_near": "N -1.60 0.86 -0.76; N 1.24 -0.77 -1.38; N 1.71 0.74 0.92; N -1.04 -1.93 -0.18; N -0.73 0.54 2.06; Ta -1.48 -1.42 1.98; Ta 0.55 2.24 1.76; Ta -0.95 2.80 -0.58; N 2.25 -1.99 0.64; Ta 1.79 -0.91 2.34; Ta -2.61 1.33 1.23; Ta 0.58 -3.10 0.61; Ta 3.23 -0.27 -0.15; Ta -0.36 -2.45 -2.13; N -3.23 -0.83 0.90; N 0.97 3.40 -0.01"}, "at_the_top": {"neighbours": {"N": {"count": 3, "shortest_Å": 1.88, "mean_Å": 1.96}, "Ta": {"count": 6, "shortest_Å": 2.88, "mean_Å": 3.22}}, "charge_e": 1.51, "volume_Å³": 15.4, "moment_μB": 1.3, "cell's_moment_μB": 1.5, "moment's_size_in_each_method_μB": {"r²SCAN": 1.3, "PBEsol": 0.6, "RPBE": 1.1}}, "moving_most_across_the_top": "the guest", "at_the_end": {"neighbours": {"N": {"count": 6, "shortest_Å": 2.08, "mean_Å": 2.21}, "Ta": {"count": 8, "shortest_Å": 3.03, "mean_Å": 3.21}}, "charge_e": 1.63, "volume_Å³": 12.9, "moment_μB": 0.0}, "jump_Å": 2.88, "neighbours_left_behind": 9, "other_atoms_that_moved_over_1_Å": [], "band": [[0.0, 0.0], [0.3, 0.18], [0.5, 0.57], [0.6, 0.54], [1.0, 0.97], [1.3, 0.54], [1.4, 0.77], [1.7], [2.0, 0.94], [2.6, 0.35], [2.9, -0.19]], "other_bands'_tops_eV": ["2.07 (unfinished)"], "moved_with_spin": false, "rise_in_the_cell's_pressure_from_start_to_top_GPa": -0.36, "estimated_change_at_a_relaxed_volume_eV": {"barrier": 0.0}}, "notes_on_the_results": {"doubts": ["The single points' electronic states put r²SCAN's barrier about 0.1 eV lower than those in which the atoms were moved."]}}, {"hop": 3, "cell": 2, "between_sites_of": "Ta", "doubts": ["Some of these results are doubtful; see the notes after them."], "substitution_energy_eV": {"r²SCAN": 1.25, "PBEsol": 1.25, "RPBE": 1.16}, "activation_over_the_host's_own_atom_eV": {"r²SCAN": 0.23, "PBEsol": 0.01, "RPBE": 0.12}, "barrier_of_the_host's_own_atom_eV": {"r²SCAN": 1.21, "PBEsol": 1.28, "RPBE": 1.1}, "vacancy's_formation_energy_with_no_guest_eV": {"r²SCAN": 2.35, "PBEsol": 2.76, "RPBE": 1.87}, "in_r²SCAN": {"with_no_vacancy": {"distance_from_the_site_Å": 0.1, "neighbours": {"N": {"count": 6, "shortest_Å": 2.06, "mean_Å": 2.2}, "Ta": {"count": 9, "shortest_Å": 2.79, "mean_Å": 3.04}}, "charge_e": 1.3, "volume_Å³": 12.3, "moment_μB": 0.0}, "at_the_start": {"neighbours": {"N": {"count": 6, "shortest_Å": 2.05, "mean_Å": 2.19}, "Ta": {"count": 8, "shortest_Å": 2.81, "mean_Å": 3.03}}, "charge_e": 1.41, "volume_Å³": 12.2, "moment_μB": 0.0, "atoms_near": "N 0.22 -1.96 0.59; N 0.96 1.61 -0.84; N -1.72 1.15 -0.78; N -1.15 0.28 1.87; N 1.44 -0.19 1.79; N 0.23 -1.33 -1.89; Ta -1.14 -2.44 -0.82; Ta 1.93 -1.91 -0.82; Ta 2.73 0.67 0.48; Ta 0.45 1.50 2.54; Ta -2.00 2.12 1.06; Ta -0.11 -1.28 2.85; Ta -0.58 2.81 -1.46; N -2.69 -1.89 0.48; Ta -3.27 -0.11 -0.61; N 3.08 -0.25 -1.48; N 2.03 2.51 1.42"}, "at_the_top": {"neighbours": {"N": {"count": 4, "shortest_Å": 1.87, "mean_Å": 2.15}, "Ta": {"count": 8, "shortest_Å": 2.73, "mean_Å": 3.21}}, "charge_e": 1.45, "volume_Å³": 14.2, "moment_μB": 0.6, "cell's_moment_μB": 0.7, "moment's_size_in_each_method_μB": {"r²SCAN": 0.6, "PBEsol": 0.0, "RPBE": 0.0}, "atoms_near": "N 1.17 1.46 -0.05; N 0.56 -1.50 -1.12; N -1.72 1.16 0.02; N -0.87 0.15 2.54; Ta -0.76 -2.61 0.20; N 0.74 -2.28 1.56; Ta -0.46 2.75 -0.66; Ta 2.24 -2.09 0.07; Ta -3.10 -0.32 0.19; Ta 2.90 0.47 1.39; N -0.60 -0.11 -3.24; Ta -1.84 1.97 1.95; N 3.30 -0.42 -0.58; N -2.41 -2.06 1.29; N 1.83 -0.41 2.89"}, "moving_most_across_the_top": "the guest", "at_the_end": {"neighbours": {"N": {"count": 4, "shortest_Å": 1.92, "mean_Å": 2.07}, "Ta": {"count": 10, "shortest_Å": 2.9, "mean_Å": 3.28}}, "charge_e": 1.4, "volume_Å³": 14.7, "moment_μB": 0.0}, "jump_Å": 2.38, "neighbours_left_behind": 8, "other_atoms_that_moved_over_1_Å": [], "band": [[0.0, 0.0], [0.3, 0.17], [0.9, 1.18], [1.7, -0.04], [2.2, -0.54], [2.3], [2.3, -0.31], [2.7, -0.5], [2.6, -0.16], [2.4, -0.16]], "band's_warnings": ["neb_end_point"], "moved_with_spin": false, "rise_in_the_cell's_pressure_from_start_to_top_GPa": 0.83, "estimated_change_at_a_relaxed_volume_eV": {"barrier": -0.01}}, "notes_on_the_results": {"doubts": ["Between its ends the band dips 0.5 eV below both, so the barrier isn't that of leaving the lowest state on the way."]}}, {"hop": 4, "cell": 3, "between_sites_of": "Ta", "substitution_energy_eV": {"r²SCAN": 0.77, "PBEsol": 0.74, "RPBE": 0.71}, "activation_over_the_host's_own_atom_eV": {"PBEsol": -0.47, "RPBE": -0.73}, "barrier_of_the_host's_own_atom_eV": {"r²SCAN": 2.21, "PBEsol": 2.28, "RPBE": 2.02}, "vacancy's_formation_energy_with_no_guest_eV": {"PBEsol": 2.16, "RPBE": 1.32}, "in_r²SCAN": {"with_no_vacancy": {"distance_from_the_site_Å": 0.1, "neighbours": {"N": {"count": 5, "shortest_Å": 2.13, "mean_Å": 2.24}, "Ta": {"count": 12, "shortest_Å": 2.74, "mean_Å": 3.17}}, "charge_e": 0.79, "volume_Å³": 14.8, "moment_μB": 0.0}, "at_the_start": {"neighbours": {"N": {"count": 5, "shortest_Å": 2.11, "mean_Å": 2.21}, "Ta": {"count": 10, "shortest_Å": 2.79, "mean_Å": 3.16}}, "charge_e": 1.08, "volume_Å³": 15.2, "moment_μB": 0.0, "atoms_near": "N 0.94 -1.88 -0.06; N 2.01 0.49 0.66; N 0.12 -0.61 2.15; N -1.92 0.62 0.98; N -1.32 0.76 -1.74; Ta -0.58 1.29 2.41; Ta 2.36 1.00 -1.29; Ta -1.88 -1.31 1.95; Ta 1.40 -1.63 -2.11; Ta -2.95 0.06 -0.72; N -0.57 -2.27 -2.24; Ta 1.73 2.49 1.14; N 1.29 0.18 -2.97; Ta 1.05 -2.44 1.98; Ta 3.02 -1.34 0.25; Ta 2.10 0.08 2.73; N -0.22 3.17 1.53; N -0.99 -3.10 1.44; Ta -1.36 -0.59 -3.26"}, "at_the_top": {"neighbours": {"N": {"count": 4, "shortest_Å": 2.15, "mean_Å": 2.2}, "Ta": {"count": 9, "shortest_Å": 2.6, "mean_Å": 3.18}}, "charge_e": 1.0, "volume_Å³": 15.9, "moment_μB": 0.0, "atoms_near": "N -1.94 -0.05 -0.92; N 1.52 -0.35 1.48; N 1.18 1.82 -0.04; N 0.25 -0.82 -2.17; Ta 2.58 0.09 -0.30; N 0.23 -2.67 0.80; Ta 1.21 1.65 2.02; Ta 0.80 -2.48 -1.22; Ta -1.21 0.52 2.79; Ta 0.80 1.03 -3.00; Ta -1.83 -1.46 -2.45; N -0.74 2.47 2.31; Ta -3.36 -0.77 0.26; Ta 2.32 -2.30 1.18; N 2.69 0.76 -2.12; Ta -2.34 1.43 -2.31; N -0.63 -1.35 3.28"}, "moving_most_across_the_top": "the guest", "at_the_end": {"neighbours": {"N": {"count": 5, "shortest_Å": 2.11, "mean_Å": 2.21}, "Ta": {"count": 9, "shortest_Å": 2.77, "mean_Å": 3.14}}, "charge_e": 0.99, "volume_Å³": 15.2, "moment_μB": 0.0}, "jump_Å": 2.78, "neighbours_left_behind": 10, "other_atoms_that_moved_over_1_Å": ["N 1.0"], "band": [[0.0, 0.0], [0.8, 0.78], [1.4, 1.25], [2.4, 0.72], [2.5, -0.04], [2.5, -0.14], [2.7, -0.24], [2.4, -0.09], [2.5, -0.71], [2.8], [2.8, -1.64]], "band_ended_unconverged_with_forces_eV_Å": {"at_its_top": 0.02, "largest": 0.226}, "other_bands'_tops_eV": ["2.23 (unfinished)"], "moved_with_spin": false, "rise_in_the_cell's_pressure_from_start_to_top_GPa": 1.07, "estimated_change_at_a_relaxed_volume_eV": {"barrier": 0.01}}, "notes_on_the_results": {"doubts": ["At the end, a host atom lies over 1 Å from its place in the hop of the host's own atom."]}}], "run_times": ["r²SCAN relaxations and elastic bands in our DFT code, for a hop into a vacancy, 8 runs (111 atoms): 43 to 145 s each on one H200.", "searches for lower electronic states, and single points in r²SCAN, PBEsol and RPBE, in our DFT code, 13 runs (111 to 112 atoms): 39 to 144 s each on one H200.", "a search for paths on the learned potential PET-MAD-S 1.6, 4 runs (111 atoms): 490 to 719 s each on 4 vCPUs (AMD EPYC, Intel Xeon).", "r²SCAN relaxations in our DFT code, of a guest on the host's site, 4 runs (112 atoms): 114 to 137 s each on 8 vCPUs (AMD EPYC).", "r²SCAN relaxation of an element's crystal in our DFT code, 2 runs (1 atoms): 9 to 11 s each on 8 vCPUs (AMD EPYC).", "PBEsol relaxation of an element's crystal in our DFT code, 2 runs (1 atoms): 7 to 8 s each on 8 vCPUs (AMD EPYC).", "RPBE relaxation of an element's crystal in our DFT code, 2 runs (1 atoms): 6 to 9 s each on 8 vCPUs (AMD EPYC).", "searches for lower electronic states, and single points in r²SCAN, PBEsol and RPBE, in our DFT code, 2 runs (112 atoms): 44 s each on one H100."]}